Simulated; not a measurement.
{"formula": "LaSbOTe2", "space_group": "P4/nmm", "property": "band gap", "method": {"name": "HSE06, without phonons or spin–orbit coupling, but for the values that name the coupling", "program": "dft", "known_error": "In our tests HSE06 closed several narrow gaps, of up to 0.3 eV, and an optical one of 0.75 eV. A zero can also be false where the real crystal has a lower symmetry."}, "notes": ["The calculation keeps the crystal's symmetry, so it could miss a gap that needs orbitals or charges to order, or atoms to pair."], "caution": "The crystal's structure or ground state is in some doubt; see the notes after the results.", "values": {"band_gap_eV": 0.0, "band_gap_with_spin_orbit_eV": 0.0}, "structure": {"origin_choice": 2, "cell": {"a": 4.238, "c": 15.546}, "sites": [["La", "2c", 0.25, 0.25, 0.0748], ["Sb", "2c", 0.25, 0.25, 0.6348], ["O", "2a", 0.75, 0.25, 0], ["Te", "2c", 0.25, 0.25, 0.3985], ["Te", "2c", 0.25, 0.25, 0.8124]], "relaxed_in": "r²SCAN+rVV10", "starting_structure": "a calculated one from the Alexandria database"}, "ground_state": {"method": "r²SCAN+rVV10", "program": "dft", "energy_above_hull_meV_per_atom": 43, "band_gap_eV": 0.0, "band_gap_with_spin_orbit_eV": 0.0, "magnetic_order": "none"}, "notes_on_the_results": {"notes": ["The bands touch, cross or nearly do, so any gap is under 0.05 eV.", "The band edges aren't followed once the gap has closed, so how far the bands overlap or have crossed is unknown.", "When HSE06 is made self-consistent with spin–orbit coupling, any gap is still under 0.05 eV.", "The remaining notes are on the crystal's structure and ground state.", "The ground state's bands, in r²SCAN+rVV10, touch or overlap only slightly, and that functional can close a real gap."]}, "run_times": {"this_property": ["HSE06 single point with band energies (10 atoms, 50 k-points, bands at 6 k-points): 26 s on 16 vCPUs (AMD EPYC).", "HSE06+SOC single point with band energies (10 atoms, 50 k-points, bands at 3 k-points): 1.9 min on 32 vCPUs (AMD EPYC).", "Together these used 69 vCPU-minutes."]}}